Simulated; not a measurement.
{"material": "amorphous La₀.₆Zr₀.₄O₁.₇ on GaN", "family": "amorphous insulators on GaN and silicon carbide", "design": {"channel": "GaN", "host": "La", "guest": "Zr", "share": 0.4, "nitrogen": 0}, "what": "one periodic stack of amorphous La₀.₆Zr₀.₄O₁.₇ and GaN(0001), with two interfaces", "formula": "Ga120La22Zr15H18N120O72", "method": "Quenched from the melt with the learned potential PET-MAD, and partly relaxed in r²SCAN with the channel's inner planes held. The barriers use this stack's line-up, HSE06 edges for the channel, and dielectric-dependent PBE0 edges for the vibrating glass. The channel is two mirrored halves, whose backs are capped with hydrogen and face each other across a gap.", "check_against_measurements": {"summary": "Barriers for holes were compared with 18 photoemission values from three groups, mostly of simple oxides on GaN. A change of insulator within one group's values was 0.63 eV off, against 1.03 eV for predicting no change, but among the metal oxides alone it was hardly better than predicting no change. Barriers for electrons failed the same check (1.6 eV off, no better than no change), and oxynitrides, the interface's own dipole and the other properties are unchecked.", "properties": {"barrier for holes": {"bar": "missed, with an error in a change of 0.63 eV, where 0.5 was allowed and predicting no change gives 1.03", "least_change_taken_as_resolved": "0.65 eV"}}, "failed": {"barrier for electrons": "an error in a change of 1.63 eV, against a bar of 0.50 and 1.60 for predicting no change"}}, "known_limit": "Against 12 measured cases on GaN and SiC, ten of this method's conduction edges were within about 0.8 eV, as often high as low. MgO's was about 3 eV too low, and that of an oxide of Al and Ti 1.5 eV too high. So a change in the barrier for electrons between insulators was no better than predicting none.", "caveats": ["By our own rule, a cell is partly crystallised if its cations' strongest Bragg peak is over half a perfect crystal's. Glassy ones have 0.15 to 0.4 of it, and some lie between.", "The hybrid's gaps of these glasses can miss those of real films by about 2 eV either way. Silica's is 9.9 eV against a measured 8.9 (Afanas'ev and Stesmans, 2000), and MgO's barriers on GaN are 2.3 eV for holes and 0.1 for electrons, against a measured 1.2 and 2.8 (Supardan and colleagues, 2019)."], "against_photoemission": "This very pair wasn't compared. In the check's La₂O₃ on GaN, the barrier for holes is 0.97 eV below one group's measured value. This design may miss by another amount.", "quench_ps": 13.8, "partly_crystallised": false, "strongest_bragg_peak_of_the_cations": 0.328, "barriers_ev": {"electrons": 1.693, "holes": 0.699}, "r2scan_gap_at_one_k_point_ev": 2.287, "largest_force_left_ev_angstrom": 0.105, "structure_from_learned_potential": {"lattice_angstrom": [[9.567, 5.524, 0.0], [-9.567, 5.524, 0.0], [0.0, 0.0, 46.684]], "sites_fractional": [["Ga", 0.9976, 0.4976, 0.6041], ["Ga", 0.1654, 0.8352, 0.5928], ["Ga", 0.0053, 0.0098, 0.5999], ["Ga", 0.1693, 0.3382, 0.6007], ["Ga", 0.3372, 0.6679, 0.6016], ["Ga", 0.3332, 0.1735, 0.6009], ["Ga", 0.5005, 0.5018, 0.5997], ["Ga", 0.6714, 0.8395, 0.6005], ["Ga", 0.5019, 0.0018, 0.6015], ["Ga", 0.6648, 0.3328, 0.6006], ["Ga", 0.8397, 0.6699, 0.6014], ["Ga", 0.8324, 0.1683, 0.601], ["N", 0.1666, 0.6665, 0.5886], ["N", 0.3347, 0.0042, 0.588], ["N", 0.1713, 0.1741, 0.5861], ["N", 0.3346, 0.504, 0.5864], ["N", 0.5017, 0.8363, 0.5875], ["N", 0.5009, 0.3358, 0.5866], ["N", 0.6713, 0.6706, 0.5882], ["N", 0.8351, 0.0037, 0.5867], ["N", 0.6652, 0.1668, 0.587], ["N", 0.834, 0.5002, 0.5879], ["N", 0.0007, 0.8384, 0.5859], ["N", 0.0002, 0.335, 0.5879], ["Ga", 0.1663, 0.6637, 0.5451], ["Ga", 0.3359, 0.0028, 0.5447], ["Ga", 0.1675, 0.168, 0.5449], ["Ga", 0.3332, 0.5, 0.5451], ["Ga", 0.5003, 0.8337, 0.5455], ["Ga", 0.5005, 0.3339, 0.5451], ["Ga", 0.6674, 0.6673, 0.5457], ["Ga", 0.8333, 0.0007, 0.5452], ["Ga", 0.667, 0.1669, 0.5453], ["Ga", 0.8337, 0.4998, 0.5459], ["Ga", 0.9979, 0.8338, 0.5441], ["Ga", 0.9999, 0.3333, 0.5459], ["N", 0.0, 0.5, 0.5317], ["N", 0.1667, 0.8333, 0.5317], ["N", 0.0, 0.0, 0.5317], ["N", 0.1667, 0.3333, 0.5317], ["N", 0.3333, 0.6667, 0.5317], ["N", 0.3333, 0.1667, 0.5317], ["N", 0.5, 0.5, 0.5317], ["N", 0.6667, 0.8333, 0.5317], ["N", 0.5, 0.0, 0.5317], ["N", 0.6667, 0.3333, 0.5317], ["N", 0.8333, 0.6667, 0.5317], ["N", 0.8333, 0.1667, 0.5317], ["Ga", 0.0, 0.5, 0.4897], ["Ga", 0.1667, 0.8333, 0.4897], ["Ga", 0.0, 0.0, 0.4897], ["Ga", 0.1667, 0.3333, 0.4897], ["Ga", 0.3333, 0.6667, 0.4897], ["Ga", 0.3333, 0.1667, 0.4897], ["Ga", 0.5, 0.5, 0.4897], ["Ga", 0.6667, 0.8333, 0.4897], ["Ga", 0.5, 0.0, 0.4897], ["Ga", 0.6667, 0.3333, 0.4897], ["Ga", 0.8333, 0.6667, 0.4897], ["Ga", 0.8333, 0.1667, 0.4897], ["N", 0.1667, 0.6667, 0.476], ["N", 0.3333, 1.0, 0.476], ["N", 0.1667, 0.1667, 0.476], ["N", 0.3333, 0.5, 0.476], ["N", 0.5, 0.8333, 0.476], ["N", 0.5, 0.3333, 0.476], ["N", 0.6667, 0.6667, 0.476], ["N", 0.8333, 1.0, 0.476], ["N", 0.6667, 0.1667, 0.476], ["N", 0.8333, 0.5, 0.476], ["N", 0.0, 0.8333, 0.476], ["N", 1.0, 0.3333, 0.476], ["Ga", 0.1667, 0.6667, 0.4341], ["Ga", 0.3333, 1.0, 0.4341], ["Ga", 0.1667, 0.1667, 0.4341], ["Ga", 0.3333, 0.5, 0.4341], ["Ga", 0.5, 0.8333, 0.4341], ["Ga", 0.5, 0.3333, 0.4341], ["Ga", 0.6667, 0.6667, 0.4341], ["Ga", 0.8333, 1.0, 0.4341], ["Ga", 0.6667, 0.1667, 0.4341], ["Ga", 0.8333, 0.5, 0.4341], ["Ga", 0.0, 0.8333, 0.4341], ["Ga", 1.0, 0.3333, 0.4341], ["N", 0.0, 0.5, 0.4204], ["N", 0.1667, 0.8333, 0.4204], ["N", 0.0, 0.0, 0.4204], ["N", 0.1667, 0.3333, 0.4204], ["N", 0.3333, 0.6667, 0.4204], ["N", 0.3333, 0.1667, 0.4204], ["N", 0.5, 0.5, 0.4204], ["N", 0.6667, 0.8333, 0.4204], ["N", 0.5, 0.0, 0.4204], ["N", 0.6667, 0.3333, 0.4204], ["N", 0.8333, 0.6667, 0.4204], ["N", 0.8333, 0.1667, 0.4204], ["Ga", 0.0, 0.5, 0.3785], ["Ga", 0.1667, 0.8333, 0.3785], ["Ga", 0.0, 0.0, 0.3785], ["Ga", 0.1667, 0.3333, 0.3785], ["Ga", 0.3333, 0.6667, 0.3785], ["Ga", 0.3333, 0.1667, 0.3785], ["Ga", 0.5, 0.5, 0.3785], ["Ga", 0.6667, 0.8333, 0.3785], ["Ga", 0.5, 0.0, 0.3785], ["Ga", 0.6667, 0.3333, 0.3785], ["Ga", 0.8333, 0.6667, 0.3785], ["Ga", 0.8333, 0.1667, 0.3785], ["N", 0.1667, 0.6667, 0.3648], ["N", 0.3333, 1.0, 0.3648], ["N", 0.1667, 0.1667, 0.3648], ["N", 0.3333, 0.5, 0.3648], ["N", 0.5, 0.8333, 0.3648], ["N", 0.5, 0.3333, 0.3648], ["N", 0.6667, 0.6667, 0.3648], ["N", 0.8333, 1.0, 0.3648], ["N", 0.6667, 0.1667, 0.3648], ["N", 0.8333, 0.5, 0.3648], ["N", 0.0, 0.8333, 0.3648], ["N", 1.0, 0.3333, 0.3648], ["H", 0.3333, 1.0, 0.3429], ["H", 0.1667, 0.1667, 0.3429], ["H", 0.3333, 0.5, 0.3429], ["H", 0.5, 0.8333, 0.3429], ["H", 0.6667, 0.6667, 0.3429], ["H", 0.6667, 0.1667, 0.3429], ["H", 0.8333, 0.5, 0.3429], ["H", 0.0, 0.8333, 0.3429], ["H", 1.0, 0.3333, 0.3429], ["Ga", 0.9997, 0.5015, 0.0012], ["Ga", 0.1652, 0.8334, 0.0006], ["Ga", 0.9927, 0.9925, 0.0004], ["Ga", 0.1619, 0.3311, 0.9986], ["Ga", 0.3286, 0.663, 0.001], ["Ga", 0.3333, 0.1655, 0.0001], ["Ga", 0.4944, 0.4993, 0.9991], ["Ga", 0.6601, 0.8286, 0.0004], ["Ga", 0.4995, 0.9972, 0.0048], ["Ga", 0.6664, 0.3304, 0.9997], ["Ga", 0.8298, 0.6634, 0.9991], ["Ga", 0.8268, 0.1564, 0.0007], ["N", 0.1653, 0.6671, 0.0144], ["N", 0.3309, 0.9994, 0.0145], ["N", 0.1633, 0.1635, 0.0118], ["N", 0.3275, 0.4953, 0.0138], ["N", 0.4957, 0.8275, 0.0152], ["N", 0.4992, 0.3335, 0.0127], ["N", 0.6637, 0.6633, 0.0128], ["N", 0.8281, 0.9928, 0.0146], ["N", 0.6672, 0.1668, 0.0149], ["N", 0.8301, 0.4977, 0.0135], ["N", 0.9955, 0.8286, 0.0139], ["N", 0.9948, 0.3293, 0.0128], ["Ga", 0.1669, 0.6671, 0.056], ["Ga", 0.3322, 0.9999, 0.0563], ["Ga", 0.1663, 0.1666, 0.055], ["Ga", 0.3327, 0.4992, 0.0555], ["Ga", 0.4997, 0.8318, 0.0566], ["Ga", 0.5002, 0.3337, 0.0552], ["Ga", 0.6666, 0.6662, 0.0552], ["Ga", 0.8326, 0.999, 0.0561], ["Ga", 0.6679, 0.1679, 0.0564], ["Ga", 0.8328, 0.4999, 0.0555], ["Ga", 0.9991, 0.8324, 0.0556], ["Ga", 0.9997, 0.3328, 0.0553], ["N", 0.0, 0.5, 0.0693], ["N", 0.1667, 0.8333, 0.0693], ["N", 0.0, 0.0, 0.0693], ["N", 0.1667, 0.3333, 0.0693], ["N", 0.3333, 0.6667, 0.0693], ["N", 0.3333, 0.1667, 0.0693], ["N", 0.5, 0.5, 0.0693], ["N", 0.6667, 0.8333, 0.0693], ["N", 0.5, 0.0, 0.0693], ["N", 0.6667, 0.3333, 0.0693], ["N", 0.8333, 0.6667, 0.0693], ["N", 0.8333, 0.1667, 0.0693], ["Ga", 0.0, 0.5, 0.1113], ["Ga", 0.1667, 0.8333, 0.1113], ["Ga", 0.0, 0.0, 0.1113], ["Ga", 0.1667, 0.3333, 0.1113], ["Ga", 0.3333, 0.6667, 0.1113], ["Ga", 0.3333, 0.1667, 0.1113], ["Ga", 0.5, 0.5, 0.1113], ["Ga", 0.6667, 0.8333, 0.1113], ["Ga", 0.5, 0.0, 0.1113], ["Ga", 0.6667, 0.3333, 0.1113], ["Ga", 0.8333, 0.6667, 0.1113], ["Ga", 0.8333, 0.1667, 0.1113], ["N", 0.1667, 0.6667, 0.125], ["N", 0.3333, 1.0, 0.125], ["N", 0.1667, 0.1667, 0.125], ["N", 0.3333, 0.5, 0.125], ["N", 0.5, 0.8333, 0.125], ["N", 0.5, 0.3333, 0.125], ["N", 0.6667, 0.6667, 0.125], ["N", 0.8333, 1.0, 0.125], ["N", 0.6667, 0.1667, 0.125], ["N", 0.8333, 0.5, 0.125], ["N", 0.0, 0.8333, 0.125], ["N", 1.0, 0.3333, 0.125], ["Ga", 0.1667, 0.6667, 0.1669], ["Ga", 0.3333, 1.0, 0.1669], ["Ga", 0.1667, 0.1667, 0.1669], ["Ga", 0.3333, 0.5, 0.1669], ["Ga", 0.5, 0.8333, 0.1669], ["Ga", 0.5, 0.3333, 0.1669], ["Ga", 0.6667, 0.6667, 0.1669], ["Ga", 0.8333, 1.0, 0.1669], ["Ga", 0.6667, 0.1667, 0.1669], ["Ga", 0.8333, 0.5, 0.1669], ["Ga", 0.0, 0.8333, 0.1669], ["Ga", 1.0, 0.3333, 0.1669], ["N", 0.0, 0.5, 0.1806], ["N", 0.1667, 0.8333, 0.1806], ["N", 0.0, 0.0, 0.1806], ["N", 0.1667, 0.3333, 0.1806], ["N", 0.3333, 0.6667, 0.1806], ["N", 0.3333, 0.1667, 0.1806], ["N", 0.5, 0.5, 0.1806], ["N", 0.6667, 0.8333, 0.1806], ["N", 0.5, 0.0, 0.1806], ["N", 0.6667, 0.3333, 0.1806], ["N", 0.8333, 0.6667, 0.1806], ["N", 0.8333, 0.1667, 0.1806], ["Ga", 0.0, 0.5, 0.2225], ["Ga", 0.1667, 0.8333, 0.2225], ["Ga", 0.0, 0.0, 0.2225], ["Ga", 0.1667, 0.3333, 0.2225], ["Ga", 0.3333, 0.6667, 0.2225], ["Ga", 0.3333, 0.1667, 0.2225], ["Ga", 0.5, 0.5, 0.2225], ["Ga", 0.6667, 0.8333, 0.2225], ["Ga", 0.5, 0.0, 0.2225], ["Ga", 0.6667, 0.3333, 0.2225], ["Ga", 0.8333, 0.6667, 0.2225], ["Ga", 0.8333, 0.1667, 0.2225], ["N", 0.1667, 0.6667, 0.2362], ["N", 0.3333, 1.0, 0.2362], ["N", 0.1667, 0.1667, 0.2362], ["N", 0.3333, 0.5, 0.2362], ["N", 0.5, 0.8333, 0.2362], ["N", 0.5, 0.3333, 0.2362], ["N", 0.6667, 0.6667, 0.2362], ["N", 0.8333, 1.0, 0.2362], ["N", 0.6667, 0.1667, 0.2362], ["N", 0.8333, 0.5, 0.2362], ["N", 0.0, 0.8333, 0.2362], ["N", 1.0, 0.3333, 0.2362], ["H", 0.3333, 1.0, 0.2581], ["H", 0.1667, 0.1667, 0.2581], ["H", 0.3333, 0.5, 0.2581], ["H", 0.5, 0.8333, 0.2581], ["H", 0.6667, 0.6667, 0.2581], ["H", 0.6667, 0.1667, 0.2581], ["H", 0.8333, 0.5, 0.2581], ["H", 0.0, 0.8333, 0.2581], ["H", 1.0, 0.3333, 0.2581], ["O", 0.5043, 0.9525, 0.7667], ["Zr", 0.487, 0.1651, 0.6666], ["Zr", 0.4755, 0.8359, 0.9379], ["Zr", 0.0031, 0.6784, 0.939], ["La", 0.8061, 0.4906, 0.6694], ["La", 0.2672, 0.8903, 0.8734], ["O", 0.6414, 0.83, 0.9604], ["La", 0.3764, 0.0106, 0.8025], ["O", 0.2086, 0.3564, 0.8573], ["O", 0.8676, 0.6174, 0.8171], ["O", 0.3484, 0.1583, 0.9593], ["La", 0.2756, 0.7828, 0.6744], ["Zr", 0.0488, 0.1796, 0.8685], ["O", 0.3983, 0.9506, 0.9151], ["O", 0.63, 0.5284, 0.8781], ["O", 0.3263, 0.0038, 0.6881], ["O", 0.0585, 0.4791, 0.8316], ["O", 0.8018, 0.1015, 0.7623], ["O", 0.495, 0.004, 0.6418], ["O", 0.967, 0.9693, 0.9609], ["La", 0.4173, 0.7331, 0.7464], ["O", 0.4784, 0.5048, 0.9596], ["O", 0.0629, 0.6789, 0.8601], ["O", 0.6835, 0.6632, 0.6825], ["O", 0.4251, 0.6761, 0.9093], ["O", 0.3483, 0.1938, 0.6406], ["O", 0.9927, 0.4857, 0.6431], ["O", 0.91, 0.2742, 0.8768], ["O", 0.6536, 0.9633, 0.9104], ["O", 0.3574, 0.678, 0.6409], ["La", 0.6528, 0.1842, 0.7448], ["O", 0.885, 0.6869, 0.6396], ["O", 0.6367, 0.7213, 0.7394], ["La", 0.147, 0.0469, 0.9285], ["O", 0.9601, 0.088, 0.8301], ["O", 0.6458, 0.3166, 0.64], ["La", 0.8523, 0.9473, 0.7382], ["O", 0.129, 0.6033, 0.7789], ["O", 0.0702, 0.8239, 0.9064], ["O", 0.9813, 0.1218, 0.9114], ["O", 0.8237, 0.1274, 0.9614], ["O", 0.8527, 0.8743, 0.7847], ["O", 0.9478, 0.4363, 0.7006], ["La", 0.0002, 0.296, 0.6729], ["Zr", 0.0735, 0.6709, 0.8139], ["Zr", 0.3328, 0.3022, 0.7838], ["O", 0.5549, 0.2468, 0.9035], ["O", 0.3352, 0.6667, 0.9613], ["Zr", 0.3266, 0.339, 0.6666], ["O", 0.4532, 0.4336, 0.8164], ["O", 0.7523, 0.5175, 0.7209], ["O", 0.1738, 0.0945, 0.8772], ["O", 0.4325, 0.0989, 0.8502], ["O", 0.1554, 0.3428, 0.9585], ["O", 0.2833, 0.7875, 0.8274], ["La", 0.4021, 0.3011, 0.8628], ["O", 0.4035, 0.1643, 0.7635], ["O", 0.025, 0.0283, 0.6378], ["Zr", 0.81, 0.9573, 0.9344], ["O", 0.5061, 0.8284, 0.6889], ["Zr", 0.5206, 0.6724, 0.6638], ["La", 0.9435, 0.3195, 0.9352], ["O", 0.8376, 0.3731, 0.7635], ["Zr", 0.4981, 0.1389, 0.9401], ["La", 0.3044, 0.5541, 0.8205], ["Zr", 0.0493, 0.0077, 0.8011], ["La", 0.6022, 0.7645, 0.8764], ["La", 0.9854, 0.577, 0.7383], ["O", 0.2032, 0.3808, 0.788], ["O", 0.8295, 0.6473, 0.9584], ["La", 0.906, 0.872, 0.669], ["O", 0.4935, 0.7036, 0.7924], ["O", 0.406, 0.5208, 0.6939], ["La", 0.6704, 0.6238, 0.7948], ["O", 0.0091, 0.5209, 0.9615], ["O", 0.0159, 0.8974, 0.7145], ["O", 0.6397, 0.1548, 0.6917], ["O", 0.5674, 0.9179, 0.8501], ["O", 0.7959, 0.813, 0.9051], ["O", 0.1842, 0.3495, 0.6402], ["O", 0.1484, 0.4887, 0.907], ["Zr", 0.3157, 0.4895, 0.9332], ["O", 0.5132, 0.9977, 0.9655], ["O", 0.2564, 0.1484, 0.8147], ["Zr", 0.6683, 0.0115, 0.6682], ["La", 0.6781, 0.9414, 0.8058], ["O", 0.8297, 0.0358, 0.6917], ["La", 0.6528, 0.137, 0.8669], ["Zr", 0.583, 0.5355, 0.7192], ["O", 0.717, 0.7592, 0.8358], ["La", 0.626, 0.4786, 0.9267], ["O", 0.109, 0.1115, 0.7646], ["O", 0.1516, 0.8379, 0.9613], ["O", 0.4753, 0.3118, 0.6925], ["Zr", 0.0288, 0.4858, 0.8753], ["O", 0.9014, 0.5184, 0.9044], ["O", 0.1715, 0.2282, 0.694], ["La", 0.944, 0.2995, 0.7947], ["O", 0.2277, 0.7053, 0.718], ["O", 0.1201, 0.871, 0.7996], ["O", 0.4802, 0.4452, 0.7562], ["O", 0.6751, 0.8512, 0.6412], ["La", 0.8558, 0.6902, 0.867], ["O", 0.7225, 0.1673, 0.8186], ["O", 0.4848, 0.503, 0.6391], ["La", 0.2344, 0.0895, 0.7226], ["O", 0.8122, 0.1569, 0.6404], ["O", 0.6593, 0.3116, 0.9595], ["O", 0.3702, 0.375, 0.9098]]}, "structure_after_r2scan": {"lattice_angstrom": [[9.567, 5.524, 0.0], [-9.567, 5.524, 0.0], [0.0, 0.0, 46.684]], "sites_fractional": [["Ga", 0.9992, 0.4968, 0.604], ["Ga", 0.1658, 0.835, 0.5934], ["Ga", 0.006, 0.0097, 0.6002], ["Ga", 0.1707, 0.3376, 0.6011], ["Ga", 0.3388, 0.6678, 0.6018], ["Ga", 0.3343, 0.1731, 0.6011], ["Ga", 0.5013, 0.5012, 0.5999], ["Ga", 0.6728, 0.8391, 0.6007], ["Ga", 0.5036, 0.0013, 0.6017], ["Ga", 0.6658, 0.3325, 0.6008], ["Ga", 0.8422, 0.67, 0.6018], ["Ga", 0.8335, 0.1677, 0.6012], ["N", 0.1683, 0.6669, 0.5886], ["N", 0.3359, 0.0037, 0.5881], ["N", 0.1725, 0.1737, 0.5862], ["N", 0.3356, 0.5036, 0.5864], ["N", 0.5033, 0.8361, 0.5874], ["N", 0.5018, 0.3355, 0.5866], ["N", 0.6728, 0.6702, 0.5883], ["N", 0.836, 0.0035, 0.5866], ["N", 0.6665, 0.1668, 0.587], ["N", 0.8353, 0.4999, 0.5879], ["N", 0.0018, 0.8388, 0.5859], ["N", 0.0017, 0.334, 0.5878], ["Ga", 0.1665, 0.6638, 0.5454], ["Ga", 0.336, 0.0028, 0.545], ["Ga", 0.1676, 0.1682, 0.5452], ["Ga", 0.3333, 0.4999, 0.5453], ["Ga", 0.5006, 0.8337, 0.5457], ["Ga", 0.5007, 0.334, 0.5453], ["Ga", 0.6676, 0.6673, 0.546], ["Ga", 0.8334, 0.0008, 0.5454], ["Ga", 0.6671, 0.167, 0.5456], ["Ga", 0.8336, 0.4997, 0.5462], ["Ga", 0.998, 0.8339, 0.5444], ["Ga", 0.0002, 0.3332, 0.5461], ["N", 0.0, 0.5, 0.5317], ["N", 0.1667, 0.8333, 0.5317], ["N", 0.0, 0.0, 0.5317], ["N", 0.1667, 0.3333, 0.5317], ["N", 0.3333, 0.6667, 0.5317], ["N", 0.3333, 0.1667, 0.5317], ["N", 0.5, 0.5, 0.5317], ["N", 0.6667, 0.8333, 0.5317], ["N", 0.5, 0.0, 0.5317], ["N", 0.6667, 0.3333, 0.5317], ["N", 0.8333, 0.6667, 0.5317], ["N", 0.8333, 0.1667, 0.5317], ["Ga", 0.0, 0.5, 0.4897], ["Ga", 0.1667, 0.8333, 0.4897], ["Ga", 0.0, 0.0, 0.4897], ["Ga", 0.1667, 0.3333, 0.4897], ["Ga", 0.3333, 0.6667, 0.4897], ["Ga", 0.3333, 0.1667, 0.4897], ["Ga", 0.5, 0.5, 0.4897], ["Ga", 0.6667, 0.8333, 0.4897], ["Ga", 0.5, 0.0, 0.4897], ["Ga", 0.6667, 0.3333, 0.4897], ["Ga", 0.8333, 0.6667, 0.4897], ["Ga", 0.8333, 0.1667, 0.4897], ["N", 0.1667, 0.6667, 0.476], ["N", 0.3333, 1.0, 0.476], ["N", 0.1667, 0.1667, 0.476], ["N", 0.3333, 0.5, 0.476], ["N", 0.5, 0.8333, 0.476], ["N", 0.5, 0.3333, 0.476], ["N", 0.6667, 0.6667, 0.476], ["N", 0.8333, 1.0, 0.476], ["N", 0.6667, 0.1667, 0.476], ["N", 0.8333, 0.5, 0.476], ["N", 0.0, 0.8333, 0.476], ["N", 1.0, 0.3333, 0.476], ["Ga", 0.1667, 0.6667, 0.4341], ["Ga", 0.3333, 1.0, 0.4341], ["Ga", 0.1667, 0.1667, 0.4341], ["Ga", 0.3333, 0.5, 0.4341], ["Ga", 0.5, 0.8333, 0.4341], ["Ga", 0.5, 0.3333, 0.4341], ["Ga", 0.6667, 0.6667, 0.4341], ["Ga", 0.8333, 1.0, 0.4341], ["Ga", 0.6667, 0.1667, 0.4341], ["Ga", 0.8333, 0.5, 0.4341], ["Ga", 0.0, 0.8333, 0.4341], ["Ga", 1.0, 0.3333, 0.4341], ["N", 0.0, 0.5, 0.4204], ["N", 0.1667, 0.8333, 0.4204], ["N", 0.0, 0.0, 0.4204], ["N", 0.1667, 0.3333, 0.4204], ["N", 0.3333, 0.6667, 0.4204], ["N", 0.3333, 0.1667, 0.4204], ["N", 0.5, 0.5, 0.4204], ["N", 0.6667, 0.8333, 0.4204], ["N", 0.5, 0.0, 0.4204], ["N", 0.6667, 0.3333, 0.4204], ["N", 0.8333, 0.6667, 0.4204], ["N", 0.8333, 0.1667, 0.4204], ["Ga", 0.0, 0.5, 0.3785], ["Ga", 0.1667, 0.8333, 0.3785], ["Ga", 0.0, 0.0, 0.3785], ["Ga", 0.1667, 0.3333, 0.3785], ["Ga", 0.3333, 0.6667, 0.3785], ["Ga", 0.3333, 0.1667, 0.3785], ["Ga", 0.5, 0.5, 0.3785], ["Ga", 0.6667, 0.8333, 0.3785], ["Ga", 0.5, 0.0, 0.3785], ["Ga", 0.6667, 0.3333, 0.3785], ["Ga", 0.8333, 0.6667, 0.3785], ["Ga", 0.8333, 0.1667, 0.3785], ["N", 0.1667, 0.6667, 0.3648], ["N", 0.3333, 1.0, 0.3648], ["N", 0.1667, 0.1667, 0.3648], ["N", 0.3333, 0.5, 0.3648], ["N", 0.5, 0.8333, 0.3648], ["N", 0.5, 0.3333, 0.3648], ["N", 0.6667, 0.6667, 0.3648], ["N", 0.8333, 1.0, 0.3648], ["N", 0.6667, 0.1667, 0.3648], ["N", 0.8333, 0.5, 0.3648], ["N", 0.0, 0.8333, 0.3648], ["N", 1.0, 0.3333, 0.3648], ["H", 0.3333, 1.0, 0.3429], ["H", 0.1667, 0.1667, 0.3429], ["H", 0.3333, 0.5, 0.3429], ["H", 0.5, 0.8333, 0.3429], ["H", 0.6667, 0.6667, 0.3429], ["H", 0.6667, 0.1667, 0.3429], ["H", 0.8333, 0.5, 0.3429], ["H", 0.0, 0.8333, 0.3429], ["H", 1.0, 0.3333, 0.3429], ["Ga", 0.9995, 0.5019, 0.0009], ["Ga", 0.1652, 0.8331, 0.0006], ["Ga", 0.9929, 0.9929, 1.0], ["Ga", 0.1619, 0.3312, 0.9985], ["Ga", 0.3291, 0.6633, 0.0008], ["Ga", 0.3337, 0.1654, 1.0], ["Ga", 0.4947, 0.4992, 0.999], ["Ga", 0.6607, 0.8294, 0.0001], ["Ga", 0.4994, 0.9969, 0.0046], ["Ga", 0.6663, 0.3303, 0.9997], ["Ga", 0.8299, 0.6637, 0.999], ["Ga", 0.8271, 0.157, 0.0003], ["N", 0.1656, 0.6669, 0.0145], ["N", 0.3313, 0.9995, 0.0146], ["N", 0.1637, 0.1636, 0.012], ["N", 0.3279, 0.4954, 0.0138], ["N", 0.4964, 0.8277, 0.0152], ["N", 0.4993, 0.3335, 0.013], ["N", 0.6638, 0.6638, 0.0129], ["N", 0.8285, 0.9934, 0.0145], ["N", 0.6672, 0.1664, 0.0149], ["N", 0.83, 0.498, 0.0136], ["N", 0.9955, 0.829, 0.014], ["N", 0.9951, 0.3299, 0.0129], ["Ga", 0.1669, 0.667, 0.0558], ["Ga", 0.3323, 0.9999, 0.0561], ["Ga", 0.1662, 0.1666, 0.0548], ["Ga", 0.3326, 0.4992, 0.0553], ["Ga", 0.4998, 0.8318, 0.0564], ["Ga", 0.5002, 0.3338, 0.055], ["Ga", 0.6666, 0.6663, 0.055], ["Ga", 0.8326, 0.999, 0.0558], ["Ga", 0.6679, 0.1679, 0.0561], ["Ga", 0.8328, 0.5, 0.0553], ["Ga", 0.9989, 0.8324, 0.0554], ["Ga", 0.9996, 0.3329, 0.055], ["N", 0.0, 0.5, 0.0693], ["N", 0.1667, 0.8333, 0.0693], ["N", 0.0, 0.0, 0.0693], ["N", 0.1667, 0.3333, 0.0693], ["N", 0.3333, 0.6667, 0.0693], ["N", 0.3333, 0.1667, 0.0693], ["N", 0.5, 0.5, 0.0693], ["N", 0.6667, 0.8333, 0.0693], ["N", 0.5, 0.0, 0.0693], ["N", 0.6667, 0.3333, 0.0693], ["N", 0.8333, 0.6667, 0.0693], ["N", 0.8333, 0.1667, 0.0693], ["Ga", 0.0, 0.5, 0.1113], ["Ga", 0.1667, 0.8333, 0.1113], ["Ga", 0.0, 0.0, 0.1113], ["Ga", 0.1667, 0.3333, 0.1113], ["Ga", 0.3333, 0.6667, 0.1113], ["Ga", 0.3333, 0.1667, 0.1113], ["Ga", 0.5, 0.5, 0.1113], ["Ga", 0.6667, 0.8333, 0.1113], ["Ga", 0.5, 0.0, 0.1113], ["Ga", 0.6667, 0.3333, 0.1113], ["Ga", 0.8333, 0.6667, 0.1113], ["Ga", 0.8333, 0.1667, 0.1113], ["N", 0.1667, 0.6667, 0.125], ["N", 0.3333, 1.0, 0.125], ["N", 0.1667, 0.1667, 0.125], ["N", 0.3333, 0.5, 0.125], ["N", 0.5, 0.8333, 0.125], ["N", 0.5, 0.3333, 0.125], ["N", 0.6667, 0.6667, 0.125], ["N", 0.8333, 1.0, 0.125], ["N", 0.6667, 0.1667, 0.125], ["N", 0.8333, 0.5, 0.125], ["N", 0.0, 0.8333, 0.125], ["N", 1.0, 0.3333, 0.125], ["Ga", 0.1667, 0.6667, 0.1669], ["Ga", 0.3333, 1.0, 0.1669], ["Ga", 0.1667, 0.1667, 0.1669], ["Ga", 0.3333, 0.5, 0.1669], ["Ga", 0.5, 0.8333, 0.1669], ["Ga", 0.5, 0.3333, 0.1669], ["Ga", 0.6667, 0.6667, 0.1669], ["Ga", 0.8333, 1.0, 0.1669], ["Ga", 0.6667, 0.1667, 0.1669], ["Ga", 0.8333, 0.5, 0.1669], ["Ga", 0.0, 0.8333, 0.1669], ["Ga", 1.0, 0.3333, 0.1669], ["N", 0.0, 0.5, 0.1806], ["N", 0.1667, 0.8333, 0.1806], ["N", 0.0, 0.0, 0.1806], ["N", 0.1667, 0.3333, 0.1806], ["N", 0.3333, 0.6667, 0.1806], ["N", 0.3333, 0.1667, 0.1806], ["N", 0.5, 0.5, 0.1806], ["N", 0.6667, 0.8333, 0.1806], ["N", 0.5, 0.0, 0.1806], ["N", 0.6667, 0.3333, 0.1806], ["N", 0.8333, 0.6667, 0.1806], ["N", 0.8333, 0.1667, 0.1806], ["Ga", 0.0, 0.5, 0.2225], ["Ga", 0.1667, 0.8333, 0.2225], ["Ga", 0.0, 0.0, 0.2225], ["Ga", 0.1667, 0.3333, 0.2225], ["Ga", 0.3333, 0.6667, 0.2225], ["Ga", 0.3333, 0.1667, 0.2225], ["Ga", 0.5, 0.5, 0.2225], ["Ga", 0.6667, 0.8333, 0.2225], ["Ga", 0.5, 0.0, 0.2225], ["Ga", 0.6667, 0.3333, 0.2225], ["Ga", 0.8333, 0.6667, 0.2225], ["Ga", 0.8333, 0.1667, 0.2225], ["N", 0.1667, 0.6667, 0.2362], ["N", 0.3333, 1.0, 0.2362], ["N", 0.1667, 0.1667, 0.2362], ["N", 0.3333, 0.5, 0.2362], ["N", 0.5, 0.8333, 0.2362], ["N", 0.5, 0.3333, 0.2362], ["N", 0.6667, 0.6667, 0.2362], ["N", 0.8333, 1.0, 0.2362], ["N", 0.6667, 0.1667, 0.2362], ["N", 0.8333, 0.5, 0.2362], ["N", 0.0, 0.8333, 0.2362], ["N", 1.0, 0.3333, 0.2362], ["H", 0.3333, 1.0, 0.2581], ["H", 0.1667, 0.1667, 0.2581], ["H", 0.3333, 0.5, 0.2581], ["H", 0.5, 0.8333, 0.2581], ["H", 0.6667, 0.6667, 0.2581], ["H", 0.6667, 0.1667, 0.2581], ["H", 0.8333, 0.5, 0.2581], ["H", 0.0, 0.8333, 0.2581], ["H", 1.0, 0.3333, 0.2581], ["O", 0.5099, 0.9562, 0.7665], ["Zr", 0.4898, 0.1634, 0.6664], ["Zr", 0.4745, 0.8342, 0.9375], ["Zr", 0.0026, 0.6814, 0.9389], ["La", 0.8139, 0.489, 0.6693], ["La", 0.2637, 0.9017, 0.8732], ["O", 0.6427, 0.8311, 0.9604], ["La", 0.3804, 0.0115, 0.8023], ["O", 0.2132, 0.3622, 0.8572], ["O", 0.8684, 0.6171, 0.8177], ["O", 0.3494, 0.1569, 0.9597], ["La", 0.2774, 0.7787, 0.6748], ["Zr", 0.0516, 0.1859, 0.8681], ["O", 0.393, 0.9464, 0.9153], ["O", 0.6259, 0.5273, 0.8784], ["O", 0.3279, 0.0015, 0.6871], ["O", 0.0609, 0.4817, 0.8325], ["O", 0.8096, 0.1083, 0.762], ["O", 0.4986, 0.0025, 0.6417], ["O", 0.9683, 0.9722, 0.9608], ["La", 0.4312, 0.74, 0.7453], ["O", 0.4791, 0.5029, 0.9598], ["O", 0.0649, 0.683, 0.8609], ["O", 0.6886, 0.6619, 0.6813], ["O", 0.429, 0.6723, 0.91], ["O", 0.3499, 0.192, 0.6405], ["O", 0.9973, 0.4837, 0.6426], ["O", 0.9131, 0.2797, 0.8776], ["O", 0.6525, 0.965, 0.9108], ["O", 0.3607, 0.677, 0.6408], ["La", 0.6565, 0.1886, 0.7448], ["O", 0.8952, 0.6894, 0.6395], ["O", 0.6489, 0.7239, 0.7387], ["La", 0.1497, 0.0582, 0.928], ["O", 0.9655, 0.096, 0.8297], ["O", 0.6483, 0.3174, 0.64], ["La", 0.865, 0.9544, 0.7387], ["O", 0.1224, 0.5989, 0.78], ["O", 0.0687, 0.83, 0.907], ["O", 0.9804, 0.1238, 0.911], ["O", 0.8233, 0.1293, 0.9613], ["O", 0.8593, 0.8795, 0.7852], ["O", 0.9596, 0.4401, 0.6999], ["La", 0.0032, 0.2911, 0.673], ["Zr", 0.0748, 0.6733, 0.8149], ["Zr", 0.3413, 0.3076, 0.7832], ["O", 0.5573, 0.2453, 0.9038], ["O", 0.3359, 0.6659, 0.9615], ["Zr", 0.331, 0.3385, 0.6668], ["O", 0.4585, 0.4392, 0.8158], ["O", 0.7597, 0.5171, 0.7195], ["O", 0.1733, 0.0969, 0.8767], ["O", 0.4361, 0.1045, 0.8497], ["O", 0.1546, 0.3409, 0.9588], ["O", 0.2853, 0.7865, 0.8279], ["La", 0.4056, 0.3061, 0.8621], ["O", 0.4063, 0.1649, 0.763], ["O", 0.0249, 0.0282, 0.638], ["Zr", 0.8102, 0.9574, 0.9338], ["O", 0.5123, 0.8272, 0.6889], ["Zr", 0.5246, 0.6716, 0.6638], ["La", 0.9411, 0.3197, 0.9346], ["O", 0.8388, 0.378, 0.7632], ["Zr", 0.4978, 0.136, 0.94], ["La", 0.3077, 0.5585, 0.8191], ["Zr", 0.0556, 0.0148, 0.8015], ["La", 0.6017, 0.7664, 0.8758], ["La", 0.9926, 0.5803, 0.7381], ["O", 0.211, 0.3849, 0.7863], ["O", 0.829, 0.6478, 0.9588], ["La", 0.9097, 0.8708, 0.6695], ["O", 0.5008, 0.7089, 0.7918], ["O", 0.4129, 0.5214, 0.6941], ["La", 0.6756, 0.6286, 0.7945], ["O", 0.006, 0.5212, 0.9615], ["O", 0.0218, 0.8947, 0.7144], ["O", 0.6428, 0.1538, 0.6913], ["O", 0.574, 0.9237, 0.8494], ["O", 0.7934, 0.8124, 0.905], ["O", 0.188, 0.3483, 0.6403], ["O", 0.1507, 0.4909, 0.9077], ["Zr", 0.3155, 0.4864, 0.9333], ["O", 0.5115, 0.9951, 0.9656], ["O", 0.2624, 0.1556, 0.8144], ["Zr", 0.6718, 0.0105, 0.6683], ["La", 0.6855, 0.9488, 0.8053], ["O", 0.8341, 0.0359, 0.6915], ["La", 0.6566, 0.1419, 0.8661], ["Zr", 0.5919, 0.5376, 0.7187], ["O", 0.7222, 0.7629, 0.8363], ["La", 0.626, 0.4761, 0.9264], ["O", 0.1126, 0.1108, 0.764], ["O", 0.1515, 0.8361, 0.9618], ["O", 0.4772, 0.308, 0.6925], ["Zr", 0.0327, 0.4911, 0.8759], ["O", 0.9013, 0.5207, 0.9048], ["O", 0.1759, 0.2294, 0.694], ["La", 0.95, 0.3084, 0.794], ["O", 0.2347, 0.7092, 0.7192], ["O", 0.1226, 0.875, 0.8021], ["O", 0.4936, 0.4494, 0.7561], ["O", 0.678, 0.8502, 0.641], ["La", 0.8547, 0.69, 0.8672], ["O", 0.7271, 0.1744, 0.8183], ["O", 0.4876, 0.5018, 0.639], ["La", 0.24, 0.0892, 0.7225], ["O", 0.8142, 0.156, 0.6403], ["O", 0.6583, 0.3094, 0.9598], ["O", 0.3634, 0.3645, 0.9107]]}, "definitions": "The barrier for holes is the channel's valence edge less the insulator's, and that for electrons is the insulator's conduction edge less the channel's. By our own rule, the glass's valence edge passes over one filled level for every 20 anions, which in oxides usually puts it 0.2 to 0.7 eV under the highest, and with nitrogen can put it further. Its conduction edge passes over up to as many empty levels that are spread over fewer than ten atoms.", "run_times": ["r²SCAN and HSE06 on the channel's crystal (4 atoms): 11 s on 16 vCPUs (Intel Xeon).", "melt, quench and vibrations of the glass with PET-MAD, 6 runs (100 atoms): 2,197 to 2,716 s each on 4 vCPUs (AMD EPYC).", "r²SCAN relaxation of the glass in the DFT code, 6 runs (100 atoms): 167 to 1,066 s each on 16 vCPUs (AMD EPYC, Intel Xeon).", "levels of the glass in the DFT code, once with HSE06 and twice with dielectric-dependent PBE0, 6 runs (100 atoms): 274 to 711 s each on 16 vCPUs (AMD EPYC, Intel Xeon).", "melt and quench of the insulator on the channel with PET-MAD, 10 runs (277 atoms): 741 to 1,752 s each on 16 vCPUs (AMD EPYC, Intel Xeon).", "r²SCAN relaxation of the stack in the DFT code, 10 runs (367 atoms): 676 to 1,892 s each on 16 vCPUs (Intel Xeon)."]}